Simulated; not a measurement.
{"formula": "RbCu2I2Br", "space_group": "P2_1/m", "property": "relaxed structure and formation energy", "method": {"name": "r²SCAN+rVV10", "program": "our DFT code"}, "notes": ["The values with spin–orbit coupling rest on a further run, with no atom moved. All the others leave it out. In our tests on six compounds, our DFT code and VASP differed by 0.01 eV per atom on average in the coupling's effect on the formation energy.", "The hull is built from a list of measured and predicted phases of these elements, in the same method. Most of those were relaxed by a learned potential and then loosely by DFT, which in a few left the potential's cell as it was.", "In our tests the cohesive energies of 22 transition metals missed by 0.4 eV per atom on average, and a compound carries its elements' errors in proportion.", "A label such as I1 counts that element's sites, in the structure's order.", "The formation energy is relative to bcc Rb, fcc Cu, solid I₂ and solid Br₂.", "Our list of phases has no other structure of this formula, so none was compared.", "r²SCAN binds monovalent Cu in halides too weakly against divalent Cu and the metal, by 0.3 to 0.5 eV for each Cu atom in our tests against measurement. So it makes the real CuCl, CuBr and CuI unstable, and halides with less Cu too stable.", "r²SCAN+rVV10 puts Cu's and Ag's filled d levels too high, so such a compound's gap is typically 1 to 2 eV too narrow, and can close."], "values": {"formation_energy_eV_per_atom": -0.766, "energy_above_hull_meV_per_atom": 24, "cohesive_energy_eV_per_atom": 3.01, "band_gap_eV": 2.37, "gap_is_direct": true, "least_direct_gap_eV": 2.37, "density_g_per_cm3": 4.93, "volume_Å3_per_atom": 30.68, "magnetic_order": "none", "formation_energy_with_spin_orbit_eV_per_atom": -0.756, "band_gap_with_spin_orbit_eV": 2.3, "least_direct_gap_with_spin_orbit_eV": 2.3, "dimensions_of_bonding": 3, "is_polar": false, "nearest_neighbours_Å": {"Cu–Br": 2.49, "Cu–I": 2.62, "Rb–Br": 3.49}, "neighbours": {"Rb": "3 Br at 3.49 Å and 5 I (1 at 3.72, 2 at 3.73 and 2 at 3.82 Å) [1 more I at 4.57 Å]", "Cu": "1 Br at 2.49 Å, 3 Cu (1 at 2.58, 1 at 2.74 and 1 at 3.03 Å) and 3 I (1 at 2.62, 1 at 2.63 and 1 at 2.66 Å) [CuBrI₃ tetrahedron, angles 101 to 121°]", "I1": "2 Cu at 2.63 Å (59° apart) and 3 Rb (1 at 3.72 and 2 at 3.73 Å)", "I2": "4 Cu (2 at 2.62 and 2 at 2.66 Å) and 2 Rb at 3.82 Å", "Br": "2 Cu at 2.49 Å (75° apart) and 3 Rb at 3.49 Å"}, "lowest_mixture_of_other_formulas": [{"formula": "Cu4I5", "space_group": "I-4", "share_of_atoms": 0.6, "formation_energy_eV_per_atom": -0.215, "structure_is_from": "OQMD"}, {"formula": "RbBr", "space_group": "Pm-3m", "share_of_atoms": 0.333, "formation_energy_eV_per_atom": -1.985, "structure_is_from": "the Materials Project"}, {"formula": "Cu", "share_of_atoms": 0.067}], "energy_above_that_mixture_meV_per_atom": 24}, "structure": {"cell": {"a": 8.467, "b": 5.607, "c": 8.082, "beta": 106.39}, "sites": [["Rb", "2e", 0.207, 0.25, 0.357], ["Cu", "4f", 0.3751, 0.0199, 0.8498], ["I", "2e", 0.093, 0.25, 0.7694], ["I", "2e", 0.6525, 0.25, 0.8893], ["Br", "2e", 0.6285, 0.25, 0.3964]], "relaxed_in": "r²SCAN+rVV10", "before_relaxation": {"source": "a calculated one, made by putting other elements into a structure from the Materials Project or the Crystallography Open Database and relaxing it with the learned potential PET-OMat", "space_group": "P2_1/m", "cell": {"a": 8.56, "b": 5.567, "c": 8.982, "beta": 108.57}, "sites": [["Rb", "2e", 0.2113, 0.25, 0.3885], ["Cu", "4f", 0.3804, 0.0108, 0.8561], ["I", "2e", 0.0968, 0.25, 0.7548], ["I", "2e", 0.6614, 0.25, 0.9096], ["Br", "2e", 0.6145, 0.25, 0.375]]}}, "notes_on_the_results": {"notes": ["DFT reaches this structure both by itself and after a learned potential has taken the relaxation's first steps. No distortion of lower symmetry was looked for, except any that an order of spins or orbitals brings, so the crystal may be unstable against one.", "Through its 3 I and 1 Br, Cu shares edges with 3 Cu, and corners with 2 Cu (Cu–I–Cu 96°). That count leaves out Rb.", "The RbBr in the mixture lies 3 meV per atom below its usual form, which is in space group Fm-3m (COD 9009737).", "No moments survive from a start with parallel spins.", "The band gap is direct, at Γ."], "on_the_method": {"known_error": "On compounds with a large volume per atom in our tests, it missed measured formation enthalpies by 0.06 eV per atom and volumes by 1.7% on average. Its competing phases and elements may have used any of our builds. Put on one zero, their energies agreed within 0.13 meV per atom in nine of ten, but about one magnetic run in fifty ended in another state."}}, "run_times": {"relaxation_and_ground_state": ["The learned potential PET-MAD, first guess at the structure, which DFT may not use (12 atoms): 11 s on 4 vCPUs (Intel Xeon).", "Our DFT code, r²SCAN+rVV10 single point, 3 runs (12 atoms): from 7 s (18 k-points) to 26 s (24 k-points, spin-polarised) on 4 vCPUs (Intel Xeon), summing to 58 s.", "Our DFT code, r²SCAN+rVV10 single point (12 atoms, 120 k-points): 5 s on 16 vCPUs (AMD EPYC).", "Our DFT code, r²SCAN+rVV10 relaxation, 2 runs (12 atoms): 9 s (18 k-points, 6 steps) and 19 s (24 k-points, 7 steps) on 16 vCPUs (Intel Xeon).", "Our DFT code, r²SCAN+rVV10 relaxation (12 atoms, 18 k-points, 2 steps): 11 s on 4 vCPUs (Intel Xeon).", "Our DFT code, r²SCAN+rVV10 single point with band energies (12 atoms, 24 k-points, bands at 84 k-points): 12 s on 16 vCPUs (Intel Xeon).", "Our DFT code, r²SCAN+rVV10 single point with band energies (12 atoms, 24 k-points, bands at 5 k-points): 16 s on 4 vCPUs (Intel Xeon).", "Our DFT code, r²SCAN+rVV10+SOC single point with band energies (12 atoms, 18 k-points, bands at 13 k-points): 7 s on 16 vCPUs (AMD EPYC).", "Together these used 20 vCPU-minutes."]}}